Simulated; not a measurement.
{"formula": "Bi4Cu4S9", "space_group": "Pnma", "property": "point defect", "of": {"defect": "Br on S's site", "site": ["S", "4c", 0.0303, 0.25, 0.8842]}, "method": {"name": "r²SCAN supercell at one k-point, searched from several starting structures in PBEsol, corrected for its size, and set against HSE06's band edges", "program": "VASP 6.6.1, with our DFT code for the band edges and the permittivity, and pydefect 0.10.1 for the correction"}, "notes": ["The remaining notes are on the crystal's structure and ground state.", "The ground state's band edges weren't searched for again with spin–orbit coupling, so its gap with that may be too wide. The ground state's two gaps alone don't show whether spin–orbit coupling has inverted the bands.", "r²SCAN puts Cu's and Ag's filled d levels too high, so such a compound's gap is typically 0.6 to 1.1 eV too narrow, and can close.", "With spin–orbit coupling a gap in r²SCAN is usually too narrow, unless the bands are inverted, so it needn't be nearer the real one than the gap without."], "caution": "Some of these results are doubtful; see the notes after them.", "values": {"host_band_gap_eV": 1.55, "stable_charges": [1, -1], "further_charges_may_be_stable": true, "transition_levels": [{"charges": "+1/-1", "above_valence_band_eV": 1.49, "below_conduction_band_eV": 0.06}], "formation_energy_with_fermi_level_at_valence_band_top_eV": {"+1": -0.26, "-1": 2.72}, "formation_energy_with_fermi_level_in_mid_gap_eV": 0.51, "growth_for_these_energies": {"favours_the_defect": "most", "chemical_potentials_from_elements_at_0_K_eV": {"Br": -1.08, "S": -0.42}, "in_equilibrium_with": ["the phases into which the crystal would decompose, in its place", "Br₂ gas at 1000 K and 1 bar", "solid Cu₃S₂ (structure by analogy)", "solid CuS from our own calculations"]}}, "structure": {"cell": {"a": 31.896, "b": 3.924, "c": 11.616}, "sites": [["Bi", "4c", 0.0275, 0.25, 0.1302], ["Bi", "4c", 0.2205, 0.25, 0.8524], ["Bi", "4c", 0.3918, 0.25, 0.2644], ["Bi", "4c", 0.4097, 0.25, 0.896], ["Cu", "4c", 0.0153, 0.25, 0.5816], ["Cu", "4c", 0.1362, 0.25, 0.1122], ["Cu", "4c", 0.1947, 0.25, 0.5657], ["Cu", "4c", 0.3053, 0.25, 0.6575], ["S", "4c", 0.0203, 0.25, 0.3691], ["S", "4c", 0.0303, 0.25, 0.8842], ["S", "4c", 0.0857, 0.25, 0.6089], ["S", "4c", 0.1435, 0.25, 0.9195], ["S", "4c", 0.154, 0.25, 0.4027], ["S", "4c", 0.1899, 0.25, 0.2473], ["S", "4c", 0.2628, 0.25, 0.5068], ["S", "4c", 0.3165, 0.25, 0.1733], ["S", "4c", 0.4023, 0.25, 0.6683]], "relaxed_in": "r²SCAN", "starting_structure": "a measured one from the Crystallography Open Database"}, "ground_state": {"method": "r²SCAN", "program": "our DFT code", "energy_above_hull_meV_per_atom": 17, "magnetic_order": "none"}, "notes_on_the_results": {"notes": ["Charges from +1 to −1 were calculated, in a supercell of 204 atoms whose images lie 11.6 Å apart. There, at one mean-value k-point, away from Γ, VASP relaxed 13 defect structures with PBEsol, and then, with r²SCAN, the best at each charge that the defect held. A relaxation stops, often at its first step in the second functional, once it is predicted to gain under 4 meV more in the first or 8 meV in the second, and that gain is counted. One that runs out of steps may have up to 50 meV left. The size correction (after Kumagai and Oba) uses a static permittivity of 22 to 103 by axis. Of three sites it is on the one that is lowest at a charge of +1, by 0.14 and 0.49 eV in PBEsol. Its other charges were started only there, and on another site its levels may differ. Of the nine sites that S has, only three were calculated.", "Aligned by the mean electrostatic potential, HSE06's valence-band top lies 0.62 eV below r²SCAN's, and its conduction-band bottom 0.01 eV below r²SCAN's, whose gap is 0.94 eV with the supercell's settings. These values leave out spin–orbit coupling, which narrows the ground state's gap by 0.48 eV. Unless it is said below, a deep level stays put while those edges move, so its depth changes by that edge's shift.", "The level (+1/−1) takes more than one electron at once, but there the charge 0 lies 0.05 eV higher by a hydrogen-like estimate, so near that a negative U isn't shown.", "At a charge of +1, it has 5 Bi at 3.02 to 3.42 Å, 1 Cu at 3.45 Å and 2 S at 3.53 to 3.60 Å, where S had 5 Bi at 2.70 to 3.46 Å, 1 Cu at 3.55 Å and 2 S at 3.64 Å. At a charge of −1, it has 4 Bi at 2.89 to 3.48 Å and 1 S at 3.12 Å, where S had 4 Bi at 2.70 to 3.46 Å (of which 1 Bi is now 3.61 Å away), and lies 0.9 Å off the site.", "These energies put the crystal 17 meV per atom above its competing phases of other formulas, which is within the functional's error, so it is taken as level with them, which narrows the chemical potentials' range or fixes them.", "Br₂ is taken as no richer than at 1000 K and 1 bar, and all else is at 0 K. With the Fermi level less than 0.26 eV above the valence-band top its energy is below zero, so it would form until it had pushed the Fermi level back.", "The level (+1/−1) lies so near the conduction-band bottom that the charge −1 may not be stable. Only the nearest neighbours are listed, so longer bonds may be left out.", "The remaining notes are on the crystal's structure and ground state.", "Learned potentials relaxed some other structures of this formula and put them higher, and DFT didn't calculate them, so one may still be lower."], "on_the_method": {"known_error": "Twenty donors' levels were 0.15 eV from measured ones on average, but the seven deeper than 0.1 eV were 0.4 off and the worst 1.4; formation energies were 0.5 eV off for Schottky and Frenkel pairs, nearly all in halides, and a like calculation of neutral oxygen vacancies was 0.8 eV off."}}, "run_times": {"this_property": ["Our DFT code, r²SCAN single point (68 atoms, 10 k-points): 23 s on 16 vCPUs (AMD EPYC).", "Our DFT code, HSE06 single point with band energies (68 atoms, 6 k-points, bands at 3 k-points): 16 min on 32 vCPUs (Intel Xeon).", "Our DFT code, r²SCAN single point with band energies (68 atoms, 16 k-points, bands at 4 k-points): 26 s on 16 vCPUs (AMD EPYC).", "Our DFT code, r²SCAN DFPT Γ-point phonons, permittivity and Born charges with their ground state (68 atoms, 20 k-points, 88-point k-mesh for the density and further k-points of its own for the field's response): 23 min on 32 vCPUs (AMD EPYC).", "pydefect, finite-size charge corrections, 25 runs: 3 to 26 s each on 4 vCPUs, summing to 2.9 min.", "Its runs, timed or not, include those on the perfect crystal, and any on an element, but not those behind its hull of competing phases."]}}